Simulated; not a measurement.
{"material": "amorphous SiO₂/largely crystalline HfO₂ with an oxide layer of Sn, at 10.9×10¹⁴ cations/cm²", "family": "thinner and thicker dipole layers between amorphous silica and largely crystalline hafnia", "design": {"dopant": "Sn", "codopant": null, "share": 50, "cations": 12}, "added_cations_1e14_per_cm2": {"Sn": 10.88}, "method": "Learned potentials made this structure. NEP89 quenched the two films, and PET-MAD relaxed them, and then, with every mass set to 25 u, melted the middle of the stack at 5000 K, held it at 3200 K for 4.5 ps, cooled it to 1400 K in 9 ps and then to 100 K, and relaxed it. r²SCAN at 500 eV (PAW, Γ point, dipole correction) then relaxed it for up to 12 steps, towards 0.12 eV/Å. Atoms tagged 0 stayed where the potentials put them, and those tagged 2 moved as one body. The undoped stacks' and crystalline oxides' values were calculated beforehand in the DFT code, with the same PAW files. A threshold shift is the vacuum step of a blank, which is the same stack with a layer of HfO₂, less this stack's. The blank's layer has as many cations as this one. What HSE06 adds to the blank is taken from a blank with eight. No cell was tested for whether bonds still join the silica to the hafnia.", "check_against_measurements": "At this dose the method failed its check. With La, Al and Y, mean shifts from the blank were 0.37 V off, where predicting no shift gives 0.29, though the three came out in the measured order. From the stack with no layer, which wasn't the check's zero, they were 0.20 V off. The measured values were interpolated or scaled from other doses, and the other elements and quantities are unchecked at this one. No measured shift was compared for Sn.", "limits": "There is no silicon channel, gate metal or fixed charge, and the layer was put at the interface by hand. The potentials have no explicit long-range electrostatics. PET-MAD's energies favour large dipoles more than r²SCAN's do, so it probably exaggerates differences between layers. The slab's free faces can set its gap. The melt's height is fixed by an assumed volume for each oxide, which the added thickness mostly repeats.", "note": "This is one small glass. Its step scatters from glass to glass by 0.6 to 1.2 V, depending on the layer, so only the mean of many is a prediction. A state's shares are as the DFT code divides it among the atoms, and another division would give other shares.", "zero_of_the_shifts": "The blank only adds HfO₂ to HfO₂, which should shift nothing, yet its vacuum step lies 0.41 ± 0.05 V from that of the stack with no layer, for an unknown cause. So the zero of these shifts is unsure by about that much, and those from the blank were mostly more negative than the measured ones.", "threshold_shift_of_all_cells_V": {"mean": 0.073, "standard_error": 0.07, "cells": 122, "mean_from_the_stack_with_no_layer": 0.473}, "r2SCAN": {"vacuum_step_hafnia_less_silica_eV": -1.782, "slab_gap_eV": 2.793, "highest_filled_state_shares": {"Si": 0.02, "O": 0.96, "Hf": 0.0, "Sn": 0.01}, "lowest_empty_state_shares": {"Si": 0.03, "O": 0.6, "Hf": 0.03, "Sn": 0.34}, "threshold_shift_V": 0.059, "largest_force_left_eV_per_angstrom": 0.185, "dopants": {"Sn": {"effective_coordination_number": 5.26, "oxygen_bond_angstrom": 2.055, "share_of_its_oxygens_on_Si": 0.33, "share_of_its_oxygens_on_Hf": 0.52}}, "Si_O_Si_bridges": 42, "oxygens_on_one_Si": 13, "O_O_bonds": 0}, "structure_from_the_learned_potentials": {"cell_angstrom": [10.5, 10.5, 31.0], "elements": "Si Si O O Si O O Si O Si Si Si O O O O Si Si O O O O Si O O O O O Si O Si O O O O O Si O Si O Si O O O O O O O O O Si O Si Si Si Si O Si O O O O O Si Si O O O O O O Si O O O O O O Hf O O O O O Hf O O Hf O Hf O O Hf O O O Hf Hf O Hf Hf O O Hf O O O O Hf Hf O Hf Hf Hf O O O O Hf O O O O O O O Hf O Hf Hf O O Hf O O O O Hf Hf Hf O Hf O O O Sn Sn O O Sn Sn O O O O O O O Sn O O Sn O O O O O O O Sn Sn O Sn Sn O O Sn O Sn O", "tags": "100111101110010111010010101001011010100111000111111010001110000100111010112212212112222221111121121222211212222121211112221111112122212121211122111111111111111111111111111111111111", "positions_angstrom": [[5.099, 7.07, 16.03], [10.06, 7.42, 6.473], [2.42, 7.739, 7.612], [3.781, 7.669, 9.764], [9.112, 10.14, 13.519], [0.542, 3.367, 9.624], [6.065, 6.251, 9.83], [6.4, 3.985, 7.02], [9.532, 0.587, 14.74], [3.07, 2.041, 11.735], [6.309, 2.62, 11.522], [7.18, 6.887, 6.167], [9.618, 8.591, 7.525], [6.651, 8.05, 13.219], [2.889, 2.609, 8.536], [7.19, 1.456, 10.827], [0.678, 3.813, 11.178], [7.211, 5.069, 9.69], [6.654, 5.325, 6.077], [0.559, 5.433, 11.156], [2.307, 5.9, 5.816], [6.117, 7.909, 5.436], [4.504, 6.301, 10.375], [0.992, 3.598, 7.01], [4.112, 4.721, 10.043], [8.722, 7.001, 5.607], [9.927, 7.821, 11.197], [6.251, 1.048, 8.584], [8.091, 9.01, 7.89], [8.629, 4.973, 17.261], [3.432, 8.661, 8.462], [2.436, 0.994, 10.644], [5.188, 0.18, 13.704], [0.709, 1.144, 8.457], [6.753, 3.985, 10.807], [4.889, 4.062, 7.589], [9.668, 6.246, 11.27], [2.571, 5.163, 8.29], [4.986, 8.916, 6.061], [1.608, 9.074, 12.286], [1.652, 0.248, 9.429], [9.85, 10.357, 12.093], [0.806, 8.001, 5.569], [0.138, 6.085, 7.234], [6.625, 2.439, 6.438], [4.547, 6.515, 14.602], [9.442, 8.567, 13.911], [7.47, 5.028, 14.323], [9.959, 3.204, 12.091], [8.62, 5.74, 10.133], [3.684, 7.045, 13.326], [2.778, 10.134, 8.454], [0.276, 9.184, 11.43], [1.266, 2.675, 8.345], [3.678, 4.028, 8.656], [6.469, 0.862, 6.959], [4.189, 6.306, 11.973], [6.064, 9.536, 12.808], [6.905, 2.728, 13.055], [7.447, 4.266, 8.219], [7.717, 10.283, 6.903], [4.834, 8.659, 7.668], [3.55, 8.438, 5.375], [6.738, 0.17, 9.97], [1.484, 5.181, 7.064], [7.299, 7.582, 7.653], [2.812, 1.388, 13.19], [7.809, 9.582, 9.39], [0.67, 9.602, 9.929], [5.354, 0.035, 6.034], [5.91, 9.806, 11.15], [2.321, 7.546, 5.997], [9.383, 9.057, 17.084], [7.681, 9.605, 20.323], [3.654, 4.353, 25.574], [6.1, 7.848, 25.622], [7.752, 7.745, 21.964], [6.419, 6.096, 23.81], [7.536, 0.848, 24.09], [7.126, 0.715, 18.254], [3.698, 6.092, 23.614], [5.28, 6.123, 19.941], [5.252, 2.536, 19.748], [8.953, 9.595, 23.613], [7.537, 4.347, 24.096], [8.907, 7.848, 25.571], [3.653, 0.848, 25.565], [2.288, 7.845, 24.092], [6.094, 0.843, 25.615], [4.718, 2.628, 17.703], [7.789, 2.703, 20.077], [2.537, 4.357, 21.846], [9.193, 9.621, 21.554], [9.094, 5.901, 12.772], [8.901, 0.85, 25.566], [1.717, 9.501, 15.125], [1.326, 4.102, 20.104], [10.201, 6.095, 25.199], [0.809, 4.514, 18.142], [2.288, 4.347, 24.096], [4.953, 9.594, 25.193], [6.418, 2.598, 23.808], [1.173, 9.596, 23.812], [1.239, 0.811, 20.44], [2.588, 0.812, 21.978], [6.098, 4.343, 25.625], [7.02, 0.034, 15.899], [8.947, 2.601, 23.614], [4.95, 6.094, 25.201], [2.284, 0.848, 24.094], [3.698, 2.604, 23.615], [3.882, 6.097, 21.419], [7.539, 7.845, 24.095], [9.165, 2.661, 21.51], [1.169, 6.095, 23.804], [7.854, 0.967, 21.972], [10.296, 4.609, 21.315], [2.395, 6.045, 19.695], [3.98, 2.55, 21.472], [8.905, 4.353, 25.571], [3.701, 9.593, 23.609], [1.168, 2.596, 23.804], [10.3, 7.757, 21.638], [1.534, 7.054, 16.776], [5.023, 7.878, 21.694], [10.349, 0.854, 21.9], [3.938, 9.559, 21.374], [5.557, 2.894, 15.783], [10.2, 9.595, 25.201], [6.501, 4.4, 20.09], [0.85, 7.844, 25.621], [0.844, 0.848, 25.623], [4.95, 2.596, 25.2], [7.795, 4.424, 21.946], [0.848, 4.344, 25.622], [0.094, 2.482, 20.039], [3.657, 7.846, 25.564], [6.506, 7.833, 20.208], [10.199, 2.596, 25.198], [1.145, 7.978, 20.144], [8.128, 2.772, 15.424], [8.833, 7.227, 17.664], [6.424, 9.594, 23.802], [8.947, 6.098, 23.613], [4.428, 0.737, 17.425], [5.803, 9.791, 17.559], [6.679, 0.913, 20.216], [5.064, 4.289, 21.598], [4.393, 6.272, 17.227], [8.045, 7.013, 14.196], [8.991, 3.823, 13.696], [2.476, 9.61, 19.97], [7.033, 8.117, 18.2], [6.718, 6.612, 16.033], [10.249, 7.094, 19.023], [5.22, 9.451, 19.619], [10.001, 1.784, 17.47], [0.023, 4.048, 14.965], [6.964, 4.43, 16.202], [3.182, 3.764, 17.496], [7.845, 6.106, 19.853], [9.015, 6.142, 21.533], [6.19, 4.117, 18.027], [4.685, 2.33, 11.494], [7.518, 10.426, 13.226], [4.946, 8.653, 16.187], [2.584, 2.459, 20.0], [9.536, 6.812, 15.634], [2.501, 7.747, 21.824], [2.814, 9.991, 13.583], [10.057, 3.636, 16.822], [0.017, 9.718, 19.972], [6.497, 1.484, 14.608], [0.802, 7.741, 15.057], [2.166, 3.386, 11.681], [2.123, 6.9, 13.759], [8.864, 0.397, 16.681], [5.109, 0.778, 21.559], [2.56, 5.627, 17.574], [4.166, 8.624, 13.054]]}, "structure_after_r2SCAN": {"cell_angstrom": [10.5, 10.5, 31.0], "elements": "Si Si O O Si O O Si O Si Si Si O O O O Si Si O O O O Si O O O O O Si O Si O O O O O Si O Si O Si O O O O O O O O O Si O Si Si Si Si O Si O O O O O Si Si O O O O O O Si O O O O O O Hf O O O O O Hf O O Hf O Hf O O Hf O O O Hf Hf O Hf Hf O O Hf O O O O Hf Hf O Hf Hf Hf O O O O Hf O O O O O O O Hf O Hf Hf O O Hf O O O O Hf Hf Hf O Hf O O O Sn Sn O O Sn Sn O O O O O O O Sn O O Sn O O O O O O O Sn Sn O Sn Sn O O Sn O Sn O", "tags": "100111101110010111010010101001011010100111000111111010001110000100111010112212212112222221111121121222211212222121211112221111112122212121211122111111111111111111111111111111111111", "positions_angstrom": [[5.166, 7.086, 15.828], [10.06, 7.42, 6.473], [2.42, 7.739, 7.612], [3.776, 7.665, 9.755], [9.04, 10.146, 13.35], [0.545, 3.392, 9.589], [6.057, 6.253, 9.87], [6.4, 3.985, 7.02], [9.48, 0.634, 14.532], [3.101, 2.057, 11.717], [6.35, 2.616, 11.452], [7.18, 6.887, 6.167], [9.618, 8.591, 7.525], [6.646, 7.989, 13.073], [2.889, 2.609, 8.536], [7.204, 1.425, 10.788], [0.717, 3.821, 11.13], [7.222, 5.095, 9.668], [6.654, 5.325, 6.077], [0.608, 5.44, 11.107], [2.307, 5.9, 5.816], [6.117, 7.909, 5.436], [4.473, 6.295, 10.373], [0.992, 3.598, 7.01], [4.128, 4.704, 10.039], [8.722, 7.001, 5.607], [9.977, 7.813, 11.166], [6.251, 1.048, 8.584], [8.091, 9.01, 7.89], [8.599, 4.873, 17.083], [3.432, 8.661, 8.462], [2.457, 1.007, 10.636], [5.149, 0.141, 13.629], [0.709, 1.144, 8.457], [6.813, 3.992, 10.788], [4.889, 4.062, 7.589], [9.713, 6.246, 11.176], [2.571, 5.163, 8.29], [4.986, 8.916, 6.061], [1.584, 9.125, 12.353], [1.67, 0.259, 9.423], [9.801, 10.34, 11.945], [0.806, 8.001, 5.569], [0.138, 6.085, 7.234], [6.625, 2.439, 6.438], [4.659, 6.433, 14.432], [9.392, 8.607, 13.841], [7.46, 5.01, 14.138], [9.965, 3.18, 11.955], [8.649, 5.771, 10.044], [3.643, 7.056, 13.32], [2.778, 10.134, 8.454], [0.31, 9.18, 11.403], [1.266, 2.675, 8.345], [3.678, 4.028, 8.656], [6.469, 0.862, 6.959], [4.018, 6.297, 11.939], [5.968, 9.451, 12.705], [7.022, 2.692, 12.966], [7.447, 4.266, 8.219], [7.717, 10.283, 6.903], [4.834, 8.659, 7.668], [3.55, 8.438, 5.375], [6.717, 0.149, 9.939], [1.484, 5.181, 7.064], [7.299, 7.582, 7.653], [2.843, 1.422, 13.173], [7.807, 9.568, 9.39], [0.757, 9.56, 9.915], [5.354, 0.035, 6.034], [5.817, 9.796, 11.059], [2.321, 7.546, 5.997], [9.616, 8.946, 16.697], [7.598, 9.716, 19.987], [3.631, 4.464, 25.089], [6.076, 7.958, 25.137], [7.771, 7.806, 21.476], [6.396, 6.207, 23.325], [7.512, 0.959, 23.604], [7.207, 0.753, 17.898], [3.675, 6.203, 23.128], [5.25, 6.225, 19.557], [5.229, 2.565, 19.33], [8.929, 9.706, 23.128], [7.513, 4.458, 23.611], [8.883, 7.959, 25.085], [3.63, 0.959, 25.08], [2.264, 7.956, 23.606], [6.071, 0.954, 25.13], [4.538, 2.716, 17.323], [7.777, 2.823, 19.601], [2.518, 4.425, 21.401], [9.218, 9.713, 21.078], [9.105, 5.87, 12.648], [8.877, 0.961, 25.081], [1.724, 9.741, 15.152], [1.307, 4.233, 19.693], [10.177, 6.206, 24.714], [0.808, 4.6, 17.73], [2.264, 4.458, 23.611], [4.929, 9.704, 24.708], [6.394, 2.709, 23.322], [1.149, 9.707, 23.326], [1.188, 0.917, 19.875], [2.531, 0.943, 21.453], [6.075, 4.454, 25.14], [7.116, -0.097, 15.639], [8.923, 2.712, 23.128], [4.926, 6.205, 24.716], [2.261, 0.958, 23.609], [3.674, 2.714, 23.13], [3.847, 6.198, 20.978], [7.516, 7.956, 23.61], [9.146, 2.798, 21.044], [1.145, 6.206, 23.319], [7.841, 1.126, 21.516], [10.288, 4.713, 20.928], [2.395, 6.1, 19.299], [3.925, 2.622, 21.002], [8.881, 4.464, 25.086], [3.677, 9.704, 23.124], [1.144, 2.707, 23.319], [10.352, 7.926, 21.209], [1.498, 7.416, 16.98], [4.993, 7.998, 21.289], [10.33, 0.942, 21.358], [3.883, 9.655, 20.901], [5.554, 2.864, 15.489], [10.176, 9.706, 24.715], [6.461, 4.488, 19.702], [0.826, 7.954, 25.136], [0.82, 0.958, 25.138], [4.926, 2.707, 24.715], [7.79, 4.554, 21.455], [0.824, 4.454, 25.136], [0.08, 2.637, 19.598], [3.633, 7.957, 25.079], [6.462, 7.922, 19.821], [10.175, 2.707, 24.713], [1.153, 8.068, 19.592], [8.163, 2.751, 15.363], [8.721, 7.071, 17.426], [6.4, 9.705, 23.317], [8.923, 6.209, 23.128], [4.455, 0.806, 16.98], [5.799, 9.858, 17.206], [6.673, 1.039, 19.821], [5.024, 4.354, 21.157], [4.355, 6.445, 17.043], [8.084, 6.99, 14.028], [8.964, 3.784, 13.518], [2.448, 9.734, 19.46], [7.104, 8.262, 17.848], [6.781, 6.61, 15.899], [10.066, 6.978, 18.89], [5.166, 9.496, 19.174], [10.172, 1.667, 17.213], [0.021, 3.98, 14.732], [6.955, 4.376, 15.964], [3.118, 3.919, 16.8], [7.749, 6.186, 19.37], [9.08, 6.294, 20.993], [5.998, 4.201, 17.672], [4.727, 2.337, 11.477], [7.444, 10.382, 13.056], [4.997, 8.675, 15.84], [2.599, 2.6, 19.429], [9.57, 6.723, 15.482], [2.478, 7.877, 21.297], [2.866, 10.027, 13.596], [10.036, 3.535, 16.566], [-0.024, 9.797, 19.425], [6.522, 1.406, 14.451], [0.654, 8.076, 15.245], [2.199, 3.4, 11.64], [2.182, 7.093, 14.05], [8.929, 0.317, 16.492], [5.077, 0.854, 21.126], [2.525, 5.75, 17.168], [4.18, 8.62, 12.964]]}, "run_times": ["melt and quench of 2 cells with the learned potential PET-MAD, 64 runs (180 atoms): 2,368 to 6,278 s each on 4 vCPUs (AMD EPYC, Intel Xeon).", "r²SCAN relaxation, 126 runs (180 atoms): 95 to 953 s each on 16 vCPUs (AMD EPYC, Intel Xeon).", "HSE06 single point, 4 runs (180 atoms): 495 to 912 s each on 16 vCPUs (AMD EPYC, Intel Xeon)."]}